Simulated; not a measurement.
{"formula": "NdPuN2I", "space_group": "P2_1/m", "property": "magnetic ground state among collinear orders", "method": {"name": "r²SCAN", "program": "our DFT code", "known_error": "On compounds of Ce, Yb and the actinides in our tests, it told rightly whether a magnet has a net moment or is an antiferromagnet in 29 of 41, and gave moments to 30 of 43 that have no magnetic order."}, "notes": ["The moments are spins alone, and a site's is that within a sphere whose radius is about 0.4 of its atom's shortest bond.", "A label such as N1 counts that element's sites, in the structure's order.", "The values with spin–orbit coupling rest on a further run, with no atom moved and the spins started along c. All the others leave it out. That run, and the one without it on the same k-points, are VASP's in r²SCAN, since our DFT code can't add it with our PAW files that hold 4f electrons in the core. VASP's hold them there too. A small change in an actinide's spin doesn't show that the coupling matters little.", "Nd is calculated as trivalent, with its 4f electrons held in the core, so their moment and levels are left out. Its PAW file is pslibrary's, regenerated with an added f projector that was set by agreement with VASP.", "A partly filled 5f shell has several states in r²SCAN, and a calculation can end in one that is up to 0.1 eV per atom above the lowest, with another gap and another ranking of the magnetic orders.", "The moments on plutonium are the spins alone, without the orbital moment, which opposes the spin and is usually as large or larger. The real moments on plutonium, and their order, may be quite different, or they may vanish.", "r²SCAN puts the filled 5f levels of plutonium too high and the empty ones too low, so the real gap may be much wider than r²SCAN's, as it was by 1.5 to 2 eV in our tests of three dioxides.", "With spin–orbit coupling a gap in r²SCAN is usually too narrow, so it needn't be nearer the real one than the gap without.", "The ground state's values with spin–orbit coupling are our DFT code's without it, plus the changes that VASP finds in r²SCAN, since our DFT code can't add it with our PAW files that hold 4f electrons in the core."], "caution": "Some of these results are doubtful; see the notes after them.", "structure": {"cell": {"a": 7.382, "b": 4.208, "c": 8.015, "beta": 106.46}, "sites": [["Nd", "2e", 0.1518, 0.25, 0.417], ["Pu", "2e", 0.1376, 0.25, 0.9108], ["N", "2e", 0.9759, 0.25, 0.1045], ["N", "2e", 0.9969, 0.25, 0.6389], ["I", "2e", 0.5363, 0.25, 0.2582]], "relaxed_in": "r²SCAN", "starting_structure": "a calculated one from the Alexandria database"}, "values": {"magnetic_order_without_4f_moments": "antiferromagnetic", "kind_of_order_is_decided_in_this_method": false, "net_moment_without_4f_moments_μB_per_formula_unit": 0.0, "site_moments_without_4f_moments_μB": {"Pu": [3.53, -3.53, 3.46, -3.46], "N1": [0.21, -0.21, 0.09, -0.09], "N2": [0.09, -0.09]}, "with_spin_orbit": {"sizes_of_spin_moments_without_4f_moments_μB": {"Pu": 3.31, "N": {"from": 0.08, "to": 0.19}}}, "without_it_on_the_same_k_points": {"sizes_of_spin_moments_without_4f_moments_μB": {"Pu": 3.45, "N": {"from": 0.08, "to": 0.21}}}, "list_of_orders": [{"order": "spins opposed in none of the Pu–Pu pairs at 3.49 Å, none at 4.20 Å, all at 5.56 Å and none at 6.67 Å", "energy_meV_per_magnetic_atom": -1.5}, {"order": "spins opposed in none of the Pu–Pu pairs at 3.49 Å, none at 4.20 Å, all at 5.56 Å and all at 6.67 Å", "energy_meV_per_magnetic_atom": -0.3}, {"order": "parallel spins", "energy_meV_per_magnetic_atom": 0}, {"order": "spins opposed in none of the Pu–Pu pairs at 3.49 Å, none at 4.20 Å, none at 5.56 Å and all at 6.67 Å", "energy_meV_per_magnetic_atom": 2.1}, {"order": "the ground state's order (spins opposed in 1/4 of the Pu–Pu pairs at 3.49 Å, half at 4.20 Å, 3/4 at 5.56 Å and 3/4 at 6.67 Å)", "energy_meV_per_magnetic_atom": 5.8}, {"order": "spins opposed in all of the Pu–Pu pairs at 3.49 Å, none at 4.20 Å, all at 5.56 Å and all at 6.67 Å", "energy_meV_per_magnetic_atom": 82}]}, "ground_state": {"method": "r²SCAN", "program": "our DFT code", "energy_above_hull_meV_per_atom": 0}, "notes_on_the_results": {"notes": ["The lowest orders lie so close that the rougher and the final runs rank them differently, so the kind of order isn't decided.", "By their coarse meshes of k-points, the list's energies can be several meV off.", "Spins are opposed in 1/4 of the Pu–Pu pairs at 3.50 Å and in half at 4.21 Å.", "This is the lowest state found from 11 collinear starts. The list's distances and energies, per Pu, are from rougher runs with fewer k-points, on the structure relaxed from parallel spins. With the two compared states relaxed and with the full k-points, this state lies 1.7 meV per Pu below parallel spins. The order that is lowest in the list ends 0.3 meV per Pu above this one. The list leaves out further states, from +46 up.", "In its magnetic order, a distortion strains the crystal by up to 0.3% and shifts atoms by up to 0.03 Å, which is averaged out in the structure that is given. Before that averaging, half of Pu has 4 N (1 at 2.12, 1 at 2.21 and 2 at 2.26 Å) and half has 4 N at 2.14 to 2.25 Å.", "The ground state's band edges weren't searched for again with spin–orbit coupling, so its gap with that may be too wide."]}}